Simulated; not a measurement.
{"material": "amorphous SiO₂/largely crystalline HfO₂ with an oxide layer of 75% Sr and 25% Li", "family": "dipole layers between amorphous silica and largely crystalline hafnia", "design": {"dopant": "Sr", "codopant": "Li", "share": 25}, "added_cations_1e14_per_cm2": {"Li": 1.81, "Sr": 5.44}, "method": "Learned potentials made this structure. NEP89 quenched the two films, and PET-MAD relaxed them, and then, with every mass set to 25 u, melted the middle of the stack at 5000 K, held it at 3200 K for 4.5 ps, cooled it to 1400 K in 9 ps and then to 100 K, and relaxed it. r²SCAN at 500 eV (PAW, Γ point, dipole correction) then relaxed it for up to 12 steps, towards 0.12 eV/Å. Atoms tagged 0 stayed where the potentials put them, and those tagged 2 moved as one body. The undoped stacks' and crystalline oxides' values were calculated beforehand in the DFT code, with the same PAW files. A threshold shift is the vacuum step of a blank, which is the same stack with a layer of HfO₂, less this stack's.", "check_against_measurements": "This method missed its check: for six elements, differences between mean shifts were 0.32 V off, where 0.25 was allowed and predicting no change gives 0.44. That supports a large change's direction, and not its size. The other quantities are unchecked. No measured shift was compared for Li. Measured with Sr alone, in other stacks: the most negative of five caps of unknown dose (Kirsch et al., Applied Physics Letters, 2008), whose shifts were 0.25 to 0.6 V in size (Sivasubramani et al., VLSI Symposium 2007).", "limits": "There is no silicon channel, gate metal or fixed charge, and the layer was put at the interface by hand. The potentials have no explicit long-range electrostatics. PET-MAD's energies favour large dipoles more than r²SCAN's do, so it probably exaggerates differences between layers. The slab's free faces can set its gap. The melt's height is fixed by an assumed volume for each oxide, which the added thickness mostly repeats.", "note": "This is one small glass. Its step scatters from glass to glass by 0.6 to 1.2 V, depending on the layer, so only the mean of many is a prediction. A state's shares are as the DFT code divides it among the atoms, and another division would give other shares.", "zero_of_the_shifts": "The blank only adds HfO₂ to HfO₂, which should shift nothing, yet its vacuum step lies 0.26 ± 0.05 V from that of the stack with no layer, for an unknown cause. So the zero of these shifts is unsure by about that much, and those from the blank were mostly more negative than the measured ones.", "threshold_shift_of_all_cells_V": {"mean": -1.219, "standard_error": 0.075, "cells": 128, "mean_from_the_stack_with_no_layer": -0.954}, "r2SCAN": {"vacuum_step_hafnia_less_silica_eV": 0.485, "slab_gap_eV": 3.402, "highest_filled_state_shares": {"Si": 0.0, "O": 0.95, "Hf": 0.05, "Sr": 0.0, "Li": 0.0}, "lowest_empty_state_shares": {"Si": 0.2, "O": 0.65, "Hf": 0.01, "Sr": 0.12, "Li": 0.01}, "threshold_shift_V": -2.28, "largest_force_left_eV_per_angstrom": 0.095, "dopants": {"Li": {"effective_coordination_number": 3.0, "oxygen_bond_angstrom": 1.911, "share_of_its_oxygens_on_Si": 0.43, "share_of_its_oxygens_on_Hf": 0.57}, "Sr": {"effective_coordination_number": 4.79, "oxygen_bond_angstrom": 2.488, "share_of_its_oxygens_on_Si": 0.32, "share_of_its_oxygens_on_Hf": 0.68}}, "Si_O_Si_bridges": 46, "oxygens_on_one_Si": 4, "O_O_bonds": 0}, "structure_from_the_learned_potentials": {"cell_angstrom": [10.5, 10.5, 29.0], "elements": "Si O O Si O O Si O O O O O O O O O O O Si Si O Si O O O O Si Si O O Si O O Si Si O Si O Si Si O O O O Si Si O O O O O O O Si Si O O O Si Si Si O O Si O O O Si O O O Si O O O O Hf O O O O Hf O O O O Hf O O O O O O Hf O Hf O O Hf O O O O Hf Hf Hf Hf Hf O Hf Hf Hf Hf O Hf Hf Hf O Hf O O O O Hf O Hf O O O O O O O O O O Hf O O Hf O Hf O O Sr O Sr O O Sr O Sr O Li Sr O O Sr Li", "tags": "001001101000110110010000100110111011001001111000011011011100100101110101111211211112112222121222212212221121211121221122111221112212122211222112111111111111111", "positions_angstrom": [[9.808, 4.388, 6.192], [6.827, 3.411, 7.986], [6.867, 7.502, 12.896], [0.954, 9.727, 6.64], [6.502, 7.398, 5.644], [4.987, 6.656, 10.06], [2.976, 4.495, 9.33], [2.878, 5.903, 8.548], [8.515, 7.664, 10.003], [0.759, 0.532, 5.654], [5.803, 4.938, 6.196], [9.678, 7.114, 7.648], [5.28, 5.44, 12.562], [4.392, 1.292, 11.691], [9.866, 4.404, 7.807], [3.062, 8.312, 9.481], [9.8, 1.323, 12.184], [4.779, 7.23, 7.481], [6.358, 0.833, 6.628], [8.75, 0.358, 11.362], [8.28, 4.0, 5.798], [10.03, 7.358, 6.084], [0.396, 3.266, 5.7], [7.738, 0.859, 7.526], [6.095, 4.292, 10.42], [0.888, 8.255, 5.958], [6.811, 3.658, 6.39], [9.681, 8.022, 11.118], [2.37, 10.015, 11.415], [4.859, 0.7, 7.344], [10.351, 4.077, 9.274], [2.563, 7.402, 12.019], [7.963, 5.055, 12.546], [3.263, 0.778, 7.778], [5.807, 3.24, 9.216], [3.431, 4.722, 10.916], [3.914, 7.117, 8.824], [10.159, 9.804, 7.662], [5.783, 0.656, 10.939], [6.037, 6.415, 6.839], [4.265, 3.652, 8.805], [0.008, 4.02, 12.339], [6.014, 1.748, 9.748], [1.476, 3.969, 9.313], [4.975, 5.316, 10.992], [0.844, 1.93, 6.504], [7.196, 6.24, 7.998], [6.655, 10.052, 5.647], [10.175, 5.834, 5.518], [1.794, 2.081, 11.562], [9.581, 5.172, 10.215], [2.39, 1.992, 7.068], [0.603, 8.358, 10.465], [2.922, 0.965, 11.001], [7.415, 8.677, 6.041], [9.07, 9.334, 11.911], [10.025, 2.729, 10.122], [3.097, 1.033, 9.384], [9.21, 0.554, 8.173], [8.287, 7.394, 8.416], [0.214, 2.516, 11.572], [6.299, 2.237, 5.783], [8.869, 8.301, 5.396], [2.209, 8.459, 10.9], [10.222, 1.77, 7.704], [9.906, 6.746, 12.17], [7.233, 0.772, 11.835], [9.397, 5.214, 11.837], [7.6, 8.695, 7.683], [8.978, 0.348, 9.768], [2.43, 9.941, 7.308], [6.743, 5.97, 13.306], [1.051, 2.545, 17.365], [6.301, 0.17, 19.904], [6.268, 5.596, 19.884], [6.288, 8.95, 23.592], [6.315, 4.157, 18.313], [4.753, 8.147, 18.38], [2.79, 8.953, 23.594], [9.823, 5.183, 20.011], [9.694, 0.188, 19.905], [1.034, 6.188, 19.388], [4.611, 5.382, 17.855], [4.535, 6.548, 21.59], [9.444, 3.133, 15.818], [1.203, 10.471, 17.942], [4.533, 2.55, 23.166], [9.787, 6.512, 23.551], [1.037, 9.272, 21.781], [2.787, 3.698, 23.604], [9.856, 2.609, 19.269], [6.284, 1.257, 23.537], [3.181, 2.21, 15.652], [2.787, 10.387, 22.06], [1.029, 1.302, 21.581], [6.289, 10.388, 22.064], [4.533, 1.297, 21.58], [4.522, 0.24, 17.886], [9.788, 10.392, 22.067], [9.788, 8.955, 23.599], [10.067, 7.446, 18.937], [4.538, 9.27, 21.775], [8.037, 1.301, 21.585], [4.539, 7.804, 23.17], [1.108, 1.461, 19.292], [8.068, 1.473, 19.487], [1.034, 2.55, 23.171], [2.888, 3.617, 17.031], [6.282, 3.699, 23.594], [9.854, 3.84, 17.634], [8.307, 6.549, 19.44], [8.152, 1.617, 16.073], [8.04, 7.804, 23.171], [7.55, 8.203, 18.726], [6.285, 5.138, 22.07], [2.786, 5.139, 22.076], [4.308, 6.514, 19.472], [9.271, 0.112, 15.442], [1.038, 7.806, 23.176], [9.785, 1.259, 23.541], [7.83, 2.812, 17.79], [2.858, 0.17, 19.948], [4.919, 2.906, 17.469], [9.787, 5.142, 22.077], [8.04, 6.55, 21.589], [2.932, 9.344, 18.127], [3.182, 4.916, 15.397], [8.106, 5.276, 17.907], [8.038, 4.024, 21.784], [8.041, 9.273, 21.778], [6.239, 2.787, 19.778], [2.787, 6.511, 23.547], [2.459, 7.638, 19.127], [2.783, 1.257, 23.532], [1.036, 4.025, 21.789], [6.29, 6.508, 23.541], [6.25, 9.475, 17.978], [6.488, 1.512, 15.072], [4.532, 4.021, 21.779], [8.035, 2.552, 23.171], [9.784, 3.701, 23.603], [4.542, 1.576, 19.441], [2.854, 2.618, 19.103], [1.033, 6.553, 21.593], [2.113, 5.538, 13.315], [5.602, 9.652, 10.601], [4.601, 7.062, 15.977], [2.816, 5.265, 20.01], [6.437, 5.506, 14.791], [7.288, 9.606, 14.114], [1.023, 5.084, 17.697], [5.082, 3.402, 14.483], [7.803, 0.373, 17.747], [6.207, 8.062, 11.128], [1.284, 0.751, 15.618], [6.261, 8.937, 16.109], [2.758, 8.928, 16.261], [9.616, 9.298, 17.686], [4.765, 1.286, 16.339]]}, "structure_after_r2SCAN": {"cell_angstrom": [10.5, 10.5, 29.0], "elements": "Si O O Si O O Si O O O O O O O O O O O Si Si O Si O O O O Si Si O O Si O O Si Si O Si O Si Si O O O O Si Si O O O O O O O Si Si O O O Si Si Si O O Si O O O Si O O O Si O O O O Hf O O O O Hf O O O O Hf O O O O O O Hf O Hf O O Hf O O O O Hf Hf Hf Hf Hf O Hf Hf Hf Hf O Hf Hf Hf O Hf O O O O Hf O Hf O O O O O O O O O O Hf O O Hf O Hf O O Sr O Sr O O Sr O Sr O Li Sr O O Sr Li", "tags": "001001101000110110010000100110111011001001111000011011011100100101110101111211211112112222121222212212221121211121221122111221112212122211222112111111111111111", "positions_angstrom": [[9.808, 4.388, 6.192], [6.827, 3.411, 7.986], [7.029, 7.519, 12.723], [0.954, 9.727, 6.64], [6.502, 7.398, 5.644], [4.995, 6.652, 10.03], [2.996, 4.501, 9.341], [2.878, 5.903, 8.548], [8.529, 7.655, 9.992], [0.759, 0.532, 5.654], [5.803, 4.938, 6.196], [9.678, 7.114, 7.648], [5.381, 5.511, 12.522], [4.408, 1.21, 11.651], [9.866, 4.404, 7.807], [3.066, 8.324, 9.448], [9.778, 1.361, 12.153], [4.779, 7.23, 7.481], [6.358, 0.833, 6.628], [8.766, 0.367, 11.336], [8.28, 4.0, 5.798], [10.03, 7.358, 6.084], [0.396, 3.266, 5.7], [7.738, 0.859, 7.526], [6.103, 4.288, 10.413], [0.888, 8.255, 5.958], [6.811, 3.658, 6.39], [9.708, 8.019, 11.094], [2.357, 9.983, 11.396], [4.859, 0.7, 7.344], [10.412, 4.081, 9.255], [2.569, 7.365, 11.959], [8.042, 5.032, 12.402], [3.263, 0.778, 7.778], [5.805, 3.243, 9.218], [3.457, 4.729, 10.917], [3.914, 7.117, 8.824], [10.159, 9.804, 7.662], [5.791, 0.61, 10.87], [6.037, 6.415, 6.839], [4.265, 3.652, 8.805], [0.09, 4.032, 12.305], [6.005, 1.746, 9.72], [1.525, 3.914, 9.248], [4.996, 5.33, 10.988], [0.844, 1.93, 6.504], [7.196, 6.24, 7.998], [6.655, 10.052, 5.647], [10.175, 5.834, 5.518], [1.803, 2.039, 11.539], [9.74, 5.233, 10.182], [2.39, 1.992, 7.068], [0.613, 8.337, 10.394], [2.928, 0.925, 10.987], [7.415, 8.677, 6.041], [9.144, 9.356, 11.862], [10.046, 2.755, 10.112], [3.091, 1.02, 9.372], [9.21, 0.554, 8.173], [8.287, 7.394, 8.416], [0.238, 2.524, 11.564], [6.299, 2.237, 5.783], [8.869, 8.301, 5.396], [2.205, 8.432, 10.865], [10.222, 1.77, 7.704], [9.958, 6.772, 12.163], [7.231, 0.723, 11.761], [9.506, 5.232, 11.798], [7.6, 8.695, 7.683], [8.996, 0.361, 9.749], [2.43, 9.941, 7.308], [6.892, 6.005, 13.185], [1.402, 2.475, 17.116], [6.687, 0.114, 19.6], [6.666, 5.534, 19.583], [6.686, 8.884, 23.283], [6.697, 4.116, 18.025], [5.135, 8.136, 18.172], [3.188, 8.886, 23.285], [10.207, 5.102, 19.673], [10.087, 0.122, 19.586], [1.424, 6.141, 19.114], [5.011, 5.355, 17.575], [4.933, 6.481, 21.28], [9.831, 3.18, 15.554], [1.586, 10.407, 17.656], [4.931, 2.483, 22.857], [10.184, 6.445, 23.242], [1.434, 9.205, 21.472], [3.184, 3.631, 23.294], [10.23, 2.546, 19.019], [6.682, 1.19, 23.228], [3.533, 2.162, 15.409], [3.185, 10.32, 21.751], [1.427, 1.235, 21.272], [6.686, 10.321, 21.755], [4.93, 1.23, 21.271], [4.903, 0.204, 17.59], [10.186, 10.325, 21.758], [10.186, 8.888, 23.289], [10.45, 7.387, 18.652], [4.936, 9.203, 21.466], [8.435, 1.234, 21.275], [4.936, 7.737, 22.861], [1.469, 1.381, 19.019], [8.45, 1.419, 19.193], [1.432, 2.483, 22.862], [3.204, 3.542, 16.827], [6.679, 3.632, 23.284], [10.223, 3.819, 17.423], [8.69, 6.498, 19.147], [8.574, 1.63, 15.792], [8.437, 7.737, 22.862], [7.943, 8.154, 18.437], [6.683, 5.071, 21.76], [3.183, 5.072, 21.767], [4.696, 6.463, 19.188], [9.664, 0.101, 15.157], [1.435, 7.739, 22.866], [10.183, 1.192, 23.232], [8.228, 2.773, 17.524], [3.246, 0.099, 19.638], [5.288, 2.878, 17.177], [10.185, 5.075, 21.768], [8.438, 6.483, 21.279], [3.32, 9.305, 17.853], [3.466, 4.872, 15.214], [8.487, 5.239, 17.598], [8.435, 3.957, 21.474], [8.439, 9.206, 21.469], [6.619, 2.732, 19.483], [3.185, 6.444, 23.238], [2.839, 7.561, 18.774], [3.18, 1.19, 23.222], [1.434, 3.958, 21.48], [6.688, 6.441, 23.232], [6.634, 9.437, 17.736], [6.902, 1.518, 14.808], [4.93, 3.954, 21.469], [8.433, 2.485, 22.861], [10.182, 3.634, 23.294], [4.926, 1.53, 19.156], [3.228, 2.562, 18.845], [1.431, 6.486, 21.284], [2.128, 5.599, 13.457], [5.617, 9.629, 10.449], [4.903, 7.037, 15.764], [3.203, 5.21, 19.7], [6.688, 5.543, 14.677], [7.576, 9.596, 14.016], [1.417, 5.027, 17.416], [5.379, 3.409, 14.358], [8.183, 0.334, 17.432], [6.208, 8.069, 11.075], [1.705, 0.636, 15.35], [6.561, 8.853, 15.879], [3.125, 8.892, 15.973], [9.999, 9.252, 17.429], [5.143, 1.256, 16.083]]}, "run_times": ["melt and quench of 2 cells with the learned potential PET-MAD, 64 runs (159 atoms): 2,457 to 6,247 s each on 4 vCPUs (AMD EPYC, Intel Xeon).", "r²SCAN relaxation, 128 runs (159 atoms): 148 to 805 s each on 16 vCPUs (AMD EPYC, Intel Xeon).", "HSE06 single point, 4 runs (159 atoms): 485 to 818 s each on 16 vCPUs (AMD EPYC, Intel Xeon)."]}